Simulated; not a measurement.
{"formula": "SrPdCuAl", "space_group": "R3m", "property": "electric field gradients and quadrupole couplings", "method": {"name": "r²SCAN", "program": "our DFT code", "known_error": "In our tests on 74 crystals, 83 quadrupole couplings of various elements lay typically 10% from the measured ones, and within 25% four times in five, though small ones can be far off."}, "notes": ["The gradients are for atoms at rest. Vzz is the tensor's principal value of largest size. A coupling is the size of eQVzz/h, for the isotope's tabulated quadrupole moment Q (Stone, IAEA, INDC(NDS)-0833, 2021).", "The gradient at Pd is what is left of large parts that cancel. In our repeats of gradients over 0.3 × 10²¹ V/m² that passed our other checks, our DFT code's and VASP's sizes differed by over a quarter at 3 of 36 sites of Pd and 12 of 55 of Pt."], "caution": "Some of these results are doubtful; see the notes after them.", "values": {"sites": {"Sr": {"Vzz_1e21_V_per_m2": -8.49, "asymmetry": 0.0, "isotope": "87Sr", "quadrupole_coupling_size_MHz": 62.6, "highest_NQR_line_MHz": 10.4}, "Pd": {"Vzz_1e21_V_per_m2": 8.94, "asymmetry": 0.0, "isotope": "105Pd", "quadrupole_coupling_size_MHz": 143, "highest_NQR_line_MHz": 42.8}, "Cu": {"Vzz_1e21_V_per_m2": 6.22, "asymmetry": 0.0, "Vzz_axis": "along c", "isotope": "63Cu", "quadrupole_coupling_size_MHz": 33.1, "highest_NQR_line_MHz": 16.5}, "Al": {"Vzz_1e21_V_per_m2": 4.1, "asymmetry": 0.0, "isotope": "27Al", "quadrupole_coupling_size_MHz": 14.5, "highest_NQR_line_MHz": 4.36}}}, "structure": {"cell": {"a": 4.34, "c": 16.083}, "sites": [["Sr", "3a", 0, 0, 0], ["Pd", "3a", 0, 0, 0.1923], ["Cu", "3a", 0, 0, 0.8103], ["Al", "3a", 0, 0, 0.5045]], "relaxed_in": "r²SCAN", "starting_structure": "a calculated one from the Alexandria database"}, "ground_state": {"method": "r²SCAN", "program": "our DFT code", "energy_above_hull_meV_per_atom": 9, "magnetic_order": "none"}, "notes_on_the_results": {"notes": ["By Löwdin's projections, Cu's d orbitals hold 9.75 electrons, and dxy + dx²−y² − (dxz + dyz)/2 − dz² is −0.04, with z along the axis of Vzz. These counts move charge from anions to cations, so they compare only between sites with like neighbours, and to about 0.03 electron. A positive imbalance makes Vzz more positive, but uneven p orbitals, which aren't counted, often outweigh it.", "At Sr, Pd and Al, a coarser mesh of k-points may change the gradient by up to a quarter, or by 0.04 × 10²¹ V/m² where it is small."]}, "run_times": {"this_property": ["Our DFT code, r²SCAN single point with electric field gradients, 2 runs (4 atoms): 17 s (5,324 k-points) and 33 s (12,544 k-points) on 16 vCPUs (AMD EPYC).", "Our DFT code, r²SCAN single point (4 atoms, 2,560 k-points): 44 s on 4 vCPUs (AMD EPYC).", "Together these used 16 vCPU-minutes."]}}